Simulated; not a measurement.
{"formula": "Hf2Pt9In", "space_group": "P4/mmm", "property": "core-level shift in X-ray photoemission", "of": {"line": "Pt 4f", "reference": "platinum, in space group 225"}, "method": {"name": "r²SCAN without spin–orbit coupling, with a core electron lifted to the Fermi level on one atom in a supercell of 48 atoms, and the valence electrons relaxed (ΔSCF). Our own script subtracts the reference crystal's result", "program": "VASP 6.6.1", "known_error": "In our tests on 43 lines of metals it missed the measured shifts by 0.3 eV on average, and Pd's and Pt's in intermetallics were about 0.6 too high."}, "notes": ["The sites of Pt are numbered as the structure lists them, and a value without a site is the mean over its atoms.", "A positive shift is a higher binding energy than the reference's. The initial-state part is from the level's depth in the ground state, and the screening part is positive where the hole is screened less well than in the reference. Satellites, vibrations and surfaces are left out.", "The level's depth is from the crystal's own cell, and the screening part from two runs of the supercell with the same settings, with the hole and without. There the hole's atom is a species of its own, and the others may have softer PAW files.", "The reference was calculated at its measured structure."], "values": {"binding_energy_from_the_fermi_level_eV": 71.53, "binding_energy_shift_eV": 0.46, "initial_state_part_eV": -0.03, "screening_part_eV": 0.49, "binding_energy_from_the_fermi_level_by_site_eV": {"Pt1": 71.16, "Pt2": 71.67, "Pt3": 71.68, "Pt4": 71.48}, "binding_energy_shift_by_site_eV": {"Pt1": 0.09, "Pt2": 0.6, "Pt3": 0.61, "Pt4": 0.41}, "initial_state_part_by_site_eV": {"Pt1": -0.39, "Pt2": 0.11, "Pt3": 0.13, "Pt4": -0.08}, "screening_part_by_site_eV": {"Pt1": 0.48, "Pt2": 0.48, "Pt3": 0.49, "Pt4": 0.5}, "counted_from": "the Fermi level", "reference_counted_from": "the Fermi level"}, "structure": {"cell": {"a": 4.009, "c": 12.026}, "sites": [["Hf", "2g", 0, 0, 0.3317], ["Pt", "1c", 0.5, 0.5, 0], ["Pt", "2e", 0, 0.5, 0.5], ["Pt", "2h", 0.5, 0.5, 0.3349], ["Pt", "4i", 0, 0.5, 0.1712], ["In", "1a", 0, 0, 0]], "relaxed_in": "r²SCAN", "starting_structure": "a calculated one from the Alexandria database"}, "ground_state": {"method": "r²SCAN", "program": "our DFT code", "energy_above_hull_meV_per_atom": 0, "magnetic_order": "none"}, "run_times": {"this_property": ["VASP, r²SCAN ground state with its core levels, 2 runs: 17 s (1 atom, 24×24×24 k-mesh) and 6.2 min (12 atoms, 432 k-points) on 16 vCPUs (AMD EPYC).", "VASP, r²SCAN ΔSCF core-level binding energy from a ground state and a core-hole run, 5 runs: from 4.8 min (27 atoms, 4×4×4 k-mesh) to 16 min (48 atoms, 36 k-points) on 16 vCPUs, summing to 60 min.", "Together these used 18 vCPU-hours.", "Its runs, timed or not, include those on its reference."]}}